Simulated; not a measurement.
{"material": "amorphous As₂₁In₁₇Se₅₃Te₉", "nominal_atomic_percent": {"As": 21.0, "In": 17.0, "Se": 53.0, "Te": 9.0}, "how_its_cells_were_made": "A learned potential (a NEP) cooled 6 melts of about 100 atoms (starting temperature 1200 K) at 0.7 K/ps, under 0.3 GPa, and another, PET-MAD, annealed them. VASP, in r²SCAN+rVV10 without spin, then relaxed each glass's atoms and volume at 0 K. The melts were cooled under a load, which was chosen to bring six trial glasses near their measured densities. So fast a quench leaves more disorder than a real glass has, and the composition may really crystallise or unmix.", "cells": 5, "density": {"method": "The volume that VASP's r²SCAN+rVV10 gave after the learned potential's quench.", "known_error": "It was about 4% under the measured density in 32 chalcogenide glasses and films.", "g_per_cm3": 5.12}, "thermal_conductivity": {"method": "Calculated by the harmonic theory of Allen and Feldman, in r²SCAN+rVV10 without spin, by our plane-wave PAW DFT code. That relaxed each cell's atoms again at its volume, to 0.003 eV/Å, and found its force constants by perturbation theory, at 300 eV and Γ. They were interpolated to 4×4×4 wavevectors, with the long-ranged forces of the Born charges. Those forces are left out in cells 2, 3 and 4, where the filled and empty levels at that k-point, which may be a defect's, lie within 0.5 eV, and the levels there are smeared by 0.05 eV. A mode's diffusivity sums its couplings to the others by the heat flux, and we gave that sum's delta function a Gaussian's standard deviation of 0.37 to 0.38 meV, which is four spacings of the lower half of the modes. The modes have Bose–Einstein statistics, and the structure is frozen at every temperature. Anharmonicity, the long free paths of sound waves, any electrons' heat and a film's interfaces are left out.", "known_error": "It usually reads low, and it failed its check on changes. For about 35 chalcogenide glasses and films at room temperature, it gave a median of about 0.75 of the measured value, and 0.6 to 1.15 for eight in ten. Most bulk selenides read about 0.7, as did Ge₂Sb₂Te₅, the best-measured film, while one laboratory's films and two Te-rich glasses mostly read high. It followed the changes among bulk Ge–Ga–Se glasses, but among like tellurides it did worse than assuming none. Other temperatures are unchecked, and many such glasses soften or crystallise below 600 K.", "numerical_tests": "In tests on about ten chalcogenide cells, another k-point moved the value at 300 K by up to 4%, and the recommended 500 eV by about 1% at most. Leaving out the Born charges' forces lowered it by 2 to 6%. VASP's force constants, with our own sum, gave 7% more in one cell. Twice the atoms moved GeSe₂'s by −1 ± 3%.", "at_300_k_w_per_m_k": 0.163, "its_standard_error_over_the_cells": 0.002, "by_cell_at_300_k_w_per_m_k": {"1": 0.162, "2": 0.168, "3": 0.163, "4": 0.159, "5": 0.166}, "thermal_diffusivity_at_300_k_mm2_per_s": 0.118, "by_temperature_w_per_m_k": {"100 K": 0.148, "150 K": 0.157, "200 K": 0.161, "250 K": 0.162, "300 K": 0.163, "400 K": 0.165, "500 K": 0.165, "600 K": 0.165}}, "minimum_thermal_conductivity": {"method": "Cahill and Pohl's formula, for comparison, with the speeds of sound from Voigt's averages of VASP's r²SCAN+rVV10 elastic constants. For those a learned potential proposed how the ions follow a strain.", "known_error": "It reads high. For about 35 chalcogenides, the value at 300 K was a median 1.3 times the measured one, and 1.1 to 2.1 for eight in ten. Such cells' Young's moduli average about 14% under the measured ones, so the speeds are probably a little low.", "longitudinal_and_transverse_speeds_km_per_s": [2.54, 1.37], "at_300_k_w_per_m_k": 0.31, "at_high_temperature_w_per_m_k": 0.31}, "thermodynamics": {"method": "Our harmonic sums over the same r²SCAN+rVV10 modes of our DFT code, at constant volume.", "known_error": "They weren't checked against measurements. They leave out anharmonicity, expansion, the glass transition and the configurational entropy.", "heat_capacity_j_per_g_k": {"100 K": 0.208, "150 K": 0.242, "200 K": 0.258, "250 K": 0.266, "300 K": 0.27, "400 K": 0.275, "500 K": 0.277, "600 K": 0.279}, "vibrational_entropy_at_300_k_j_per_k_and_mole_of_atoms": 42.9, "zero_point_energy_mev_per_atom": 23.8}, "vibrations": {"method": "Our sums over the same harmonic r²SCAN+rVV10 modes and Allen–Feldman diffusivities of our DFT code, with the cells pooled. A participation ratio is 1 where all atoms share a mode's energy equally.", "known_error": "They weren't checked against measurements. In four cells of various glasses, VASP's wavenumbers agreed within about 5 cm⁻¹ (root mean square). So small a cell describes the lowest band poorly, and overstates a localised mode's participation ratio.", "columns": ["per cent of the modes", "their mean diffusivity in mm²/s", "per cent of the conductivity at 300 K", "their mean participation ratio at Γ", "per cent of the infrared intensity at Γ, by the Born charges of cells 1 and 5"], "by_wavenumber_per_cm": {"0 to 20": [2.0, 0.523, 9.4, 0.28, 0.2], "20 to 40": [8.8, 0.299, 23.1, 0.46, 1.4], "40 to 60": [12.0, 0.211, 22.2, 0.46, 3.5], "60 to 80": [11.5, 0.156, 15.7, 0.46, 5.0], "80 to 100": [10.3, 0.117, 10.4, 0.42, 4.3], "100 to 120": [7.3, 0.084, 5.3, 0.34, 4.0], "120 to 140": [5.8, 0.056, 2.8, 0.24, 6.8], "140 to 160": [6.4, 0.042, 2.3, 0.2, 10.0], "160 to 180": [7.2, 0.042, 2.5, 0.19, 14.8], "180 to 200": [6.6, 0.038, 2.0, 0.16, 16.7], "200 to 220": [6.4, 0.034, 1.8, 0.17, 12.2], "220 to 240": [6.7, 0.025, 1.3, 0.13, 9.2], "240 to 260": [5.8, 0.021, 1.0, 0.1, 7.7], "260 to 280": [2.9, 0.011, 0.3, 0.06, 4.4], "280 to 300": [0.3, 0.0, 0.0, 0.02, 0.0]}}, "notes_on_the_results": {"remarks": ["One melt gave no relaxation. The relaxation stalled."]}, "run_times": ["r²SCAN+rVV10 relaxation, perturbation theory with a field and Allen–Feldman sums in our DFT code, 2 runs (100 atoms): 1,020 to 1,044 s each on 16 vCPUs (AMD EPYC).", "r²SCAN+rVV10 relaxation, perturbation theory and Allen–Feldman sums in our DFT code, 3 runs (100 atoms): 611 to 989 s each on 16 vCPUs (AMD EPYC)."]}